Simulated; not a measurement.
{"formula": "Sr3Y2BiCu3FeO12", "space_group": "Amm2", "property": "relaxed structure and formation energy", "method": {"name": "r²SCAN+U (U = 2.5 eV on Fe)", "program": "our DFT code", "known_error": "On oxides and halides with a U in our tests, it missed measured formation enthalpies by 0.03 eV per atom and volumes by 1% on average. Its competing phases and elements may have used any of our builds. Put on one zero, their energies agreed within 0.13 meV per atom in nine of ten, but about one magnetic run in fifty ended in another state."}, "notes": ["A learned potential took the relaxation's first steps, and DFT finished it. No distortion of lower symmetry was looked for, except any that an order of spins or orbitals brings, so the crystal may be unstable against one.", "The values with spin–orbit coupling rest on a further run, with no atom moved and the spins started along c. All the others leave it out. In our tests on six compounds, our DFT code and VASP differed by 0.01 eV per atom on average in the coupling's effect on the formation energy.", "The hull is built from a list of measured and predicted phases of these elements, in the same method. Most of those were relaxed by a learned potential and then loosely by DFT, which in a few left the potential's cell as it was.", "The energies of the metals with a U, and of O₂, F₂ and Cl₂, each have a shift that is fitted to measured formation enthalpies.", "A label such as Sr1 counts that element's sites, in the structure's order.", "r²SCAN binds monovalent Cu in oxides too weakly against divalent Cu and the metal, by about 0.1 eV for each Cu atom in our test against measurement. So it makes Cu₂O unstable against CuO and Cu, though the real one is stable.", "r²SCAN+U can choose the wrong magnetic order, or give one to a crystal that really has none."], "caution": "Some of these results are doubtful; see the notes after them.", "structure": {"cell": {"a": 5.373, "b": 5.373, "c": 19.815}, "sites": [["Sr", "2a", 0, 0, 0], ["Sr", "2a", 0, 0, 0.3564], ["Sr", "2b", 0.5, 0, 0.5007], ["Y", "2a", 0, 0, 0.1806], ["Y", "2b", 0.5, 0, 0.6837], ["Bi", "2b", 0.5, 0, 0.8691], ["Cu", "2a", 0, 0, 0.7646], ["Cu", "2b", 0.5, 0, 0.0985], ["Cu", "2b", 0.5, 0, 0.2643], ["Fe", "2a", 0, 0, 0.583], ["O", "2a", 0, 0, 0.4876], ["O", "2a", 0, 0, 0.8782], ["O", "2b", 0.5, 0, 0.3784], ["O", "2b", 0.5, 0, 0.9748], ["O", "8f", 0.2476, 0.2478, 0.2502], ["O", "8f", 0.2489, 0.2484, 0.605]], "relaxed_in": "r²SCAN+U (U = 2.5 eV on Fe)", "before_relaxation": {"source": "a calculated one from the Materials Project", "space_group": "Amm2", "cell": {"a": 5.413, "b": 5.413, "c": 20.028}, "sites": [["Sr", "2a", 0, 0, 0], ["Sr", "2a", 0, 0, 0.3585], ["Sr", "2b", 0.5, 0, 0.5004], ["Y", "2a", 0, 0, 0.1815], ["Y", "2b", 0.5, 0, 0.6841], ["Bi", "2b", 0.5, 0, 0.8687], ["Cu", "2a", 0, 0, 0.767], ["Cu", "2b", 0.5, 0, 0.0984], ["Cu", "2b", 0.5, 0, 0.2666], ["Fe", "2a", 0, 0, 0.584], ["O", "2a", 0, 0, 0.4883], ["O", "2a", 0, 0, 0.8794], ["O", "2b", 0.5, 0, 0.3796], ["O", "2b", 0.5, 0, 0.975], ["O", "8f", 0.2483, 0.2478, 0.2517], ["O", "8f", 0.2481, 0.2476, 0.6067]]}}, "values": {"formation_energy_eV_per_atom": -2.322, "energy_above_hull_meV_per_atom": 45, "band_gap_eV": 0.34, "density_g_per_cm3": 6.32, "volume_Å3_per_atom": 13.0, "magnetic_order": "ferrimagnetic", "kind_of_order_is_decided_in_this_method": false, "net_moment_μB_per_formula_unit": 4.0, "formation_energy_with_spin_orbit_eV_per_atom": -2.305, "band_gap_with_spin_orbit_eV": 0.29, "dimensions_of_bonding": 3, "is_polar": true, "nearest_neighbours_Å": {"Fe–O": 1.89, "Cu–O": 1.91, "Bi–O": 2.09, "Y–O": 2.33, "Sr–O": 2.41}, "neighbours": {"Sr1 and Sr3": "9 O at 2.41 to 2.82 Å", "Sr2": "9 O (1 at 2.60, 4 at 2.72 and 4 at 2.82 Å)", "Y1 and Y2": "8 O at 2.33 to 2.46 Å [YO₈ cube]", "Bi": "5 O (1 at 2.09 and 4 at 2.69 Å) [4 more O at 3.04 Å]", "Cu1 and Cu3": "5 O (4 at 1.92 and 1 at 2.25 to 2.26 Å) [CuO₅ square pyramid]", "Cu2": "5 O (4 at 1.91 and 1 at 2.45 Å)", "Fe": "5 O (1 at 1.89 and 4 at 1.94 Å) [FeO₅ square pyramid]", "O1": "1 Fe at 1.89 Å and 5 Sr (1 at 2.60 and 4 at 2.70 Å)", "O2 and O3": "1 Cu at 2.25 to 2.26 Å, 3 Sr (1 at 2.41 to 2.42 and 2 at 2.72 Å) and 2 Bi at 2.69 Å", "O4": "1 Bi at 2.09 Å, 1 Cu at 2.45 Å and 4 Sr at 2.73 Å", "O5": "2 Cu at 1.92 Å (163° apart), 2 Y at 2.33 Å and 1 Sr at 2.82 Å", "O6": "1 Cu at 1.91 Å, 1 Fe at 1.94 Å (Cu–O–Fe 163°), 2 Y at 2.42 and 2.46 Å and 2 Sr at 2.81 and 2.82 Å"}, "shortest_distances_of_other_pairs_Å": {"Y–Cu": 3.13, "Sr–Fe": 3.14, "Sr–Cu": 3.24, "Cu–Cu": 3.29, "Y–Fe": 3.31, "Bi–Cu": 3.39, "Sr–Y": 3.48, "Cu–Fe": 3.6, "Y–Bi": 3.67, "Sr–Bi": 3.73, "Sr–Sr": 3.8, "Y–Y": 3.8}, "lowest_mixture_of_other_formulas": [{"formula": "SrCuO2", "space_group": "Cmcm", "share_of_atoms": 0.333, "formation_energy_eV_per_atom": -2.015, "structure_is_from": "the Materials Project"}, {"formula": "Sr2YFe3O8", "space_group": "P4/mmm", "share_of_atoms": 0.212, "formation_energy_eV_per_atom": -2.584, "structure_is_from": "the Materials Project"}, {"formula": "Y2O3", "space_group": "Ia-3", "share_of_atoms": 0.189, "formation_energy_eV_per_atom": -3.96, "structure_is_from": "the Materials Project"}, {"formula": "SrBi2O4", "space_group": "C2/m", "share_of_atoms": 0.159, "formation_energy_eV_per_atom": -1.939, "structure_is_from": "the Materials Project"}, {"formula": "CuO", "space_group": "C2/c", "share_of_atoms": 0.106, "formation_energy_eV_per_atom": -0.845, "structure_is_from": "the Materials Project"}], "energy_above_that_mixture_meV_per_atom": 45}, "notes_on_the_results": {"notes": ["Through their 9 O, Sr1 and Sr3 each share faces with 4 Sr, 1 Y, 2 Cu and 2 Fe, edges with 2 Sr and 2 Bi, and corners with 4 Sr, 4 Y and 1 Cu. Through its 9 O, Sr2 shares faces with 1 Y and 4 Cu, edges with 4 Sr and 4 Bi, and corners with 4 Sr, 4 Y and 1 Fe. Through its 8 O, Y1 shares faces with 2 Sr, edges with 4 Y, 6 Cu and 2 Fe, and corners with 4 Sr. Through its 8 O, Y2 shares a face with 1 Sr, edges with 4 Y, 6 Cu and 2 Fe, and corners with 8 Sr. Through its 5 O, Bi shares edges with 8 Sr, and corners with 4 Bi (Bi–O–Bi 172°) and 5 Cu. Through their 5 O, Cu1 and Cu3 each share faces with 2 Sr, edges with 4 Y, and corners with 1 Sr, 2 Bi and 4 Cu (Cu–O–Cu 163°). Through its 5 O, Cu2 shares faces with 4 Sr, edges with 4 Y, and corners with 1 Bi and 4 Fe. Through its 5 O, Fe shares faces with 4 Sr, edges with 4 Y, and corners with 1 Sr and 4 Cu.", "The formation energy is relative to fcc Sr (ferromagnetic in r²SCAN, unlike the real metal; the moments lower that metal by about 8 meV per Sr atom), hcp Y (ferromagnetic in r²SCAN, unlike the real metal; the moments lower that metal by about 40 meV per Y atom), rhombohedral Bi, fcc Cu, Fe's fitted energy and O₂'s fitted energy.", "No other structure of this formula was found to lie lower.", "The magnetic order is undecided, since the lowest states are too close to rank with confidence.", "Occupations of the d shells' natural orbitals, out of 1 for each spin, with U = 2.5 eV on Fe: Fe, majority 1.00, 0.99 × 3, 0.97 and minority 0.29, 0.25, 0.16 × 2, 0.11.", "The electrons with a U may settle in several states, and this is the lowest that a search found in this cell.", "Whether the band gap is direct is left open, since the calculated cell is nearly 2 copies of a smaller one, whose bands it folds together.", "The crystal has moments on Cu, which has no U, and in our tests on such compounds the gap in r²SCAN+U was typically a third of HSE06's."]}, "run_times": {"relaxation_and_ground_state": ["The learned potential PET-OMat, first guess at the structure, which DFT may not use (22 atoms): 15 s on 4 vCPUs (AMD EPYC).", "Our DFT code, r²SCAN+U single point, 5 runs (22 atoms): from 22 s (20 k-points, spin-polarised, light settings) to 38 s (36 k-points, spin-polarised) on 4 vCPUs (AMD EPYC), summing to 2.4 min.", "Our DFT code, r²SCAN+U single point, 21 runs (spin-polarised): from 18 s (22 atoms, 72 k-points, light settings) to 3.7 min (88 atoms, 50 k-points) on 16 vCPUs (AMD EPYC), summing to 17 min.", "Our DFT code, r²SCAN+U search for the lowest filling of the orbitals, 2 runs (22 atoms, 15 k-points, spin-polarised, light settings): 31 to 48 s each on 4 vCPUs (AMD EPYC).", "Our DFT code, r²SCAN+U single point (22 atoms, 36 k-points, spin-polarised): 5.3 min on 4 vCPUs (AMD EPYC).", "Our DFT code, r²SCAN+U single point, 6 runs (spin-polarised, light settings): from 36 s (22 atoms, 72 k-points) to 9.1 min (88 atoms, 30 k-points) on 16 vCPUs (AMD EPYC), summing to 24 min.", "Our DFT code, r²SCAN+U single point (44 atoms, 50 k-points, spin-polarised, light settings): 7.5 min on 32 vCPUs (AMD EPYC).", "Our DFT code, r²SCAN+U relaxation (22 atoms, 64 k-points, spin-polarised, 7 steps): 37 s on 16 vCPUs (AMD EPYC).", "Our DFT code, r²SCAN+U single point, with its SCF unconverged (44 atoms, 50 k-points, spin-polarised, light settings): 12 min on 16 vCPUs (AMD EPYC).", "Our DFT code, r²SCAN+U single point with band energies, 3 runs (22 atoms, spin-polarised): from 21 s (48 k-points, bands at 16 k-points) to 61 s (200 k-points, bands at 100 k-points) on 16 vCPUs (AMD EPYC), summing to 2.1 min.", "Our DFT code, r²SCAN+U+SOC single point with band energies (22 atoms, 48 k-points, bands at 16 k-points): 47 s on 16 vCPUs (AMD EPYC).", "Together these used 20 vCPU-hours."]}}